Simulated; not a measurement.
{"formula": "SrCuInP2", "space_group": "C2/m", "property": "Bader charges", "method": {"name": "r²SCAN, with Bader's analysis of the density", "program": "our DFT code", "known_error": "In our tests on over 100 crystals, our DFT code's and VASP's mean charges of an element differed by 0.01 e in the median, and by about 0.3 e at most, in perchlorates, where our DFT code's match a calculation with all the electrons."}, "notes": ["A Bader charge is not an oxidation state: in a salt it's usually smaller, and in an alloy it also counts how the atoms share the space.", "Our own script averages the atoms' charges, and gives any maximum of the density on a bond between two like atoms of a non-metal or metalloid to those atoms."], "values": {"mean_charges_e": {"Sr": 1.47, "Cu": 0.1, "In": 0.88, "P": -1.23}, "mean_basin_volumes_Å3": {"Sr": 20.0, "Cu": 15.7, "In": 23.0, "P": 31.3}}, "structure": {"cell": {"a": 15.069, "b": 4.085, "c": 8.102, "beta": 103.67}, "sites": [["Sr", "4i", 0.2164, 0, 0.2324], ["Cu", "4i", 0.1216, 0, 0.5548], ["In", "4i", 0.4607, 0, 0.2651], ["P", "4i", 0.1346, 0, 0.8498], ["P", "4i", 0.3748, 0, 0.5817]], "relaxed_in": "r²SCAN", "starting_structure": "a calculated one from the Alexandria database"}, "ground_state": {"method": "r²SCAN", "program": "our DFT code", "energy_above_hull_meV_per_atom": 92, "magnetic_order": "none"}, "notes_on_the_results": {"notes": ["The remaining notes are on the crystal's structure and ground state.", "At its size, the gap in r²SCAN is typically 20 to 40% too narrow, by our tests, and can be under half the real one."]}, "run_times": {"this_property": ["Our DFT code, r²SCAN single point with Bader charges (10 atoms, 160 k-points): 20 s on 4 vCPUs (AMD EPYC)."]}}